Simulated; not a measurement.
{"formula": "Rb2NaMoF6", "space_group": "Fm-3m", "property": "refractive index and optical absorption", "method": {"name": "r²SCAN+U by independent particles, moved to HSE06's gap, without excitons, local fields, phonons or spin–orbit coupling", "program": "dft", "known_error": "We have no test on magnets, and in our tests on 54 other crystals with direct gaps over 1.2 eV, it missed the refractive index measured below the gap by 3% on average."}, "notes": ["In a magnet one shift for all transitions is crude, and those within an ion's own shell, which colour many such crystals, are missing.", "The onsets share the error of HSE06's gap. In our one test on a magnet of a 4d or 5d metal HSE06's gap was about 2 eV wider than the measured one, and in 44 magnetic insulators of 3d metals it missed by 0.7 eV on average.", "The remaining notes are on the crystal's structure and ground state.", "The gap in r²SCAN+U may be too narrow, but a U on Mo or W can also open a gap in a crystal that is really a metal.", "r²SCAN+U can choose the wrong magnetic order, or give one to a crystal that really has none."], "caution": "The crystal's structure or ground state is in some doubt; see the notes after the results.", "structure": {"cell": {"a": 8.618}, "sites": [["Rb", "8c", 0.25, 0.25, 0.25], ["Na", "4a", 0, 0, 0], ["Mo", "4b", 0.5, 0.5, 0.5], ["F", "24e", 0.2607, 0, 0]], "relaxed_in": "r²SCAN+U (U = 2.7 eV on Mo)", "starting_structure": "a measured one from the Crystallography Open Database"}, "values": {"refractive_index_at_long_wavelengths": 1.52, "electronic_permittivity": 2.31, "refractive_index_at_589_nm": 1.53, "abbe_number": 71, "onset_of_direct_absorption_at_1_per_μm_eV": 7.89, "onset_above_band_gap_eV": 3.4, "onset_of_direct_absorption_at_10_per_μm_eV": 8.34, "direct_absorption_at_589_nm_per_μm": 0, "efficiency_of_an_ideal_solar_cell_0.5_μm_thick_by_direct_absorption_percent": 0.0}, "ground_state": {"method": "r²SCAN+U", "program": "dft", "energy_above_hull_meV_per_atom": 0, "magnetic_order": "ferromagnetic", "kind_of_order_is_decided_in_this_method": false}, "notes_on_the_results": {"notes": ["Every transition is moved down by 0.03 eV, which makes the least direct gap 4.76 eV, as in HSE06. The band gap in HSE06 is 4.48 eV, and without a phonon or the flip of a spin nothing is absorbed between the two.", "The transition across r²SCAN+U's least direct gap, at Γ, is forbidden or nearly so: its Kane energy 2|p|²/m is under 0.01 eV. No transition at that point up to 3.0 eV higher has a mean Kane energy of 1 eV.", "Direct absorption that is under 1 per μm, but can still matter in a thick piece, begins at the least direct gap of 4.76 eV.", "Up to 12 eV, the mean ε₂, smoothed, has peaks of 2.3 at 8.6 eV, 2.8 at 10.1 eV and 2.3 at 11.1 eV.", "The remaining notes are on the crystal's structure and ground state.", "The magnetic order is undecided, since the lowest states are too close to rank with confidence.", "The gap depends on the order: in r²SCAN+U and on the same k-points, another state, with opposed spins and no net moment, has a gap that is 0.12 eV wider."]}, "run_times": {"this_property": ["HSE06 single point with band energies (10 atoms, 3×3×3 k-mesh, bands at 4 k-points, spin-polarised): 17 s on 16 vCPUs (AMD EPYC).", "PBEsol+U single point (10 atoms, 16 k-points, spin-polarised): 6 s on 4 vCPUs (AMD EPYC).", "HSE06 single point (10 atoms, 3×3×3 k-mesh, spin-polarised): 12 s on 16 vCPUs (AMD EPYC).", "r²SCAN+U single point with independent-particle optics, 2 runs (10 atoms, 6×6×6 k-mesh, spin-polarised): 20 s (1 k-point for the optics, 26 empty bands) and 2.5 min (39 empty bands) on 4 vCPUs (AMD EPYC).", "Together these used 19 vCPU-minutes."]}}